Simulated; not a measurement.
{"formula": "KCuF3", "space_group": "I4/mcm", "property": "the electronic and static permittivities, Born charges and optical vibrations at Γ", "method": {"name": "the dielectric response, starting from the crystal as relaxed in revPBE", "program": "our DFT code", "run_in": "revPBE", "as_run": ["Our DFT code calculated the response to a field and the vibrations at Γ by perturbation theory in revPBE, for the relaxed crystal, in its magnetic order."], "by_quantity": ["birefringence: revPBE, of the electrons alone, at long wavelengths; in size", "refractive index: revPBE, of the electrons alone, at long wavelengths"], "in_general": "Perturbation theory gives the electronic permittivity and, except in most magnets, the Born charges. Where it can't take the ground state's functional, another stands in. Harmonic vibrations give the ions' part. Against measurements, r²SCAN's electronic permittivity was typically 5% off (HSE06's 2%), at worst 31% high or 66% low, and the top frequency 3%. Across 120 crystals, r²SCAN's static permittivity was typically 4% off below 20, and 21% above. Our DFT code gives the electrons' response and force constants. A repeat uses VASP. Our own scripts take slopes where runs give only forces or Berry phases, impose symmetry and sum rules, find the modes, and apply Gonze and Lee's formulas.", "caveats": ["In our tests r²SCAN's ε∞ was 7% above measurement in GaAs, but 29% in Cu₂O, whose band edge has d states."]}, "notes": ["Our DFT code calculated the response to a field and the vibrations at Γ by perturbation theory in revPBE, for the relaxed crystal, in its magnetic order."], "caution": "Some of these results are doubtful; see the notes after them.", "structure": {"cell": {"a": 6.234, "c": 7.98}, "sites": [["K", "4a", 0, 0, 0.25], ["Cu", "4d", 0, 0.5, 0], ["F", "4b", 0, 0.5, 0.25], ["F", "8h", 0.2155, 0.7155, 0]], "relaxed_in": "revPBE", "starting_structure": "a measured one from the Crystallography Open Database"}, "values": {"electronic_permittivity": 5.39, "static_permittivity": 12.0, "refractive_index": 2.322, "birefringence": 0.707, "lowest_optical_vibration_at_Γ_in_cm⁻¹": 25, "highest_vibration_at_Γ_without_the_longitudinal_shift_in_cm⁻¹": 464, "highest_vibration_at_Γ_with_the_longitudinal_shift_in_cm⁻¹": 489}, "notes_on_the_results": {"notes": ["Electronic permittivity ε∞, with the ions held: 4.26 in the plane of a and b and 7.67 along c, with a mean of 5.39. Well below the gap and above the vibrations, the mean gives a refractive index of 2.322, and the birefringence is 0.707, with the higher index for a field along c. In revPBE, whose gaps are usually too narrow, the least direct gap is only 0.74 eV, so the index and the figures that follow from it may be too large. In our tests r²SCAN's ε∞ was 7% above measurement in GaAs, but 29% in Cu₂O, whose band edge has d states.", "Born charges in e, as means over directions: K +1.21, Cu +1.97 (principal values +1.24, +2.22 and +2.46), F1 −1.07 (principal values −2.08, −0.56 and −0.56), F2 −1.06 (principal values −1.60, −0.80 and −0.77).", "Static permittivity, with the ions free and the cell held: 11.2 in the plane of a and b and 13.8 along c, with a mean of 12.0. Of the 6.65 that the ions add to the mean, 3.48 comes from the vibration at 88 cm⁻¹ (kinetic energy 74% K and 18% F) and 1.25 from that at 90 cm⁻¹ (75% K, 12% Cu and 12% F). The polar vibrations' mean frequency, weighted by what each adds and taken over inverse squares, is 101 cm⁻¹.", "Optical vibrations at Γ, without the longitudinal shift, run from 25 to 464 cm⁻¹, and number 27. The lowest one's kinetic energy is 98% F, and the highest one's 64% F and 36% Cu. With the field that a long polar wave brings, the highest frequency in any direction is 489 cm⁻¹."], "on_the_method": {"caveats": ["In revPBE, whose gaps are usually too narrow, the least direct gap is only 0.74 eV, so the index and the figures that follow from it may be too large."]}}, "run_times": {"this_calculation": ["Our DFT code, revPBE DFPT Γ-point phonons, permittivity and Born charges with their ground state (20 atoms, 150 k-points, 600-point k-mesh for the field's response in a reduced basis, spin-polarised): 5.9 min on 32 vCPUs (AMD EPYC)."]}}